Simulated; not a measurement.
{"formula": "PbCrPa2O8", "space_group": "Cmmm", "property": "magnetic ordering temperature, exchange couplings and magnons", "method": {"name": "r²SCAN fit to collinear orders' energies, with a classical Monte Carlo", "program": "The DFT code and UppASD 6.0.2", "known_error": "On insulators in our tests, it came within a quarter of the measured ordering temperature for 8 of 17, and was mostly too high."}, "notes": ["These values belong to the calculated collinear order, which may well not be the real one, and another order would have others.", "The couplings are from the energies of collinear orders, with the relaxed crystal held. 12 runs were made, in cells of up to 48 atoms. The k-meshes have 24 to 54 points.", "The Curie–Weiss temperature is much rougher than an ordering temperature, and can have the wrong sign where couplings compete.", "With the same couplings, quantum spins S would have mean-field and Curie–Weiss temperatures (S + 1)/S times as large as these classical ones.", "For Cr, Mn, Fe and Ni, r²SCAN's couplings are about 1.2 to 2.2 times too strong (judging by Alaei et al., arXiv:2504.15764). Classical spins order too low, which partly hides that in the temperature.", "The values leave out spin–orbit coupling.", "The remaining notes are on the crystal's structure and ground state.", "Few compounds of Pa have been made, so a missing competing phase is likelier than usual.", "r²SCAN can choose the wrong magnetic order, or give one to a crystal that really has none."], "caution": "Some of these results are doubtful; see the notes after them.", "values": {"neel_temperature_K": null}, "structure": {"cell": {"a": 6.866, "b": 7.015, "c": 7.051}, "sites": [["Pb", "2a", 0, 0, 0], ["Cr", "2d", 0, 0, 0.5], ["Pa", "4l", 0, 0.5, 0.2596], ["O", "4i", 0, 0.3235, 0], ["O", "4j", 0, 0.2973, 0.5], ["O", "8o", 0.1913, 0, 0.2903]], "relaxed_in": "r²SCAN", "starting_structure": "a calculated one from the Alexandria database"}, "ground_state": {"method": "r²SCAN", "program": "dft", "energy_above_hull_meV_per_atom": 185, "magnetic_order": "antiferromagnetic"}, "notes_on_the_results": {"notes": ["The fit is too poor for any of the figures below to be given as a value. Such a misfit comes from couplings of more than two spins, from orbitals that are filled differently in different orders, or from longer couplings than could be fitted.", "They are fitted to E = −Σ J e·e over pairs of unit vectors, so a positive J favours parallel spins. There are 4 couplings, out to 8.6 Å, which take in those of longer bonds. Of the couplings, 2 are too small to tell from none, and taken as none. The fit has no separate term for one bond within that reach, at 7.01 Å, so its coupling is either missing or taken in by others. The fit misses the energies by 6.4 meV per spin, where those energies span 100 meV per spin. The spins are Cr 2.1 μB, by the orders' net moments.", "The chief couplings in meV, each with the first atom's number of such neighbours and how their spins lie: Cr–Cr −4.3 (4 at 4.91 Å, half opposed), +44.4 (2 at 7.05 Å, parallel).", "All of one atom's couplings add up to: Cr +88.9 meV. In such a sum each counts as positive where it favours this order. In the model, parallel spins lie 8.6 meV per spin above this order, with the structure held.", "Cooled in UppASD, the model ends in another collinear order, 8.6 meV per spin below this order. That gain is 16.2% of the cooled state's energy. In that state the Cr–Cr pairs at 4.91 Å that are parallel in this order have a mean cosine of −1.00. The gain is under twice what the fit misses its own energies by, so it doesn't show which state is really lower.", "In a classical Monte Carlo (UppASD) the cooled state orders at 197 K, against 410 K in mean field. That state isn't the collinear order that was calculated. The Curie–Weiss temperature is +277 K for these classical spins.", "The remaining notes are on the crystal's structure and ground state.", "The ground state's band edges weren't searched for again with spin–orbit coupling, so its gap with that may be too wide.", "Without a U, the gap in r²SCAN of a compound with moments on an open d shell can be several times too narrow."]}, "run_times": {"this_property": ["r²SCAN single point, 8 runs (spin-polarised): from 16 s (24 atoms, 54 k-points) to 49 s (48 atoms, 24 k-points) on 16 vCPUs (Intel Xeon), summing to 3.2 min.", "r²SCAN single point, 4 runs (24 atoms, spin-polarised): from 21 s (48 k-points) to 31 s (50 k-points) on 4 vCPUs (AMD EPYC), summing to 1.7 min.", "UppASD, classical Heisenberg Monte Carlo temperature scan with the model's ground state (4 spins and 12 couplings per cell, supercells of some thousands of spins): 43 s on 16 vCPUs (AMD EPYC).", "Together these used 69 vCPU-minutes."]}}